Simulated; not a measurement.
{"formula": "Mg4Ni2Sn5", "space_group": "P2/m", "property": "electric field gradients and quadrupole couplings", "method": {"name": "r²SCAN", "program": "our DFT code", "known_error": "In our tests on 74 crystals, 83 quadrupole couplings of various elements lay typically 10% from the measured ones, and within 25% four times in five, though small ones can be far off."}, "notes": ["The gradients are for atoms at rest. Vzz is the tensor's principal value of largest size. A coupling is the size of eQVzz/h, for the isotope's tabulated quadrupole moment Q (Stone, IAEA, INDC(NDS)-0833, 2021). A site's number counts its element's sites in the structure's order.", "Spin–orbit coupling is left out, which can move the gradients at and beside Sn. In our tests it moved some heavy elements' by next to nothing, and Bi's in Bi₂Se₃ by over half.", "The gradient at Ni is less sure than the known error says. In our repeats of gradients over 0.3 × 10²¹ V/m² that passed our other checks, our DFT code's and VASP's sizes differed by over a quarter at 17 of 48 sites of Ni and 12 of 44 of Ir, against 4% of all others.", "The remaining notes are on the crystal's structure and ground state.", "r²SCAN puts grey tin, the reference for Sn, about 0.1 eV per atom too far below white tin, the metal (against the real difference in Mehl et al., arXiv:2010.07168). So a metal's formation energy can be about 0.1 eV too high for each Sn atom, as our fit to measured intermetallics also finds, with a wide scatter. That changes its energy above the hull only where elemental Sn is a competing phase."], "caution": "Some of these results are doubtful; see the notes after them.", "structure": {"cell": {"a": 7.497, "b": 3.353, "c": 9.109, "beta": 92.2}, "sites": [["Mg", "2m", 0.3056, 0, 0.1532], ["Mg", "2m", 0.313, 0, 0.5657], ["Ni", "2n", 0.4222, 0.5, 0.3644], ["Sn", "1b", 0, 0.5, 0], ["Sn", "2n", 0.0677, 0.5, 0.3432], ["Sn", "2n", 0.364, 0.5, 0.8551]], "relaxed_in": "r²SCAN", "starting_structure": "a calculated one from the Alexandria database"}, "values": {"sites": {"Mg1": {"Vzz_1e21_V_per_m2": 0.76, "asymmetry": 0.13, "Vzz_axis": "at 85° to its shortest bond (to Ni)", "isotope": "25Mg", "quadrupole_coupling_size_MHz": 3.67, "highest_NQR_line_MHz": 1.1}, "Mg2": {"Vzz_1e21_V_per_m2": -0.91, "asymmetry": 0.24, "Vzz_axis": "along b", "isotope": "25Mg", "quadrupole_coupling_size_MHz": 4.39, "highest_NQR_line_MHz": 1.3}, "Ni": {"Vzz_1e21_V_per_m2": -2.34, "asymmetry": 0.05, "isotope": "61Ni", "quadrupole_coupling_size_MHz": 9.16, "highest_NQR_line_MHz": 4.58}, "Sn1": {"Vzz_1e21_V_per_m2": 10.8, "asymmetry": 0.92}, "Sn2": {"Vzz_1e21_V_per_m2": -14.4, "asymmetry": 0.03}, "Sn3": {"Vzz_1e21_V_per_m2": -15.0, "asymmetry": 0.0}}}, "ground_state": {"method": "r²SCAN", "program": "our DFT code", "energy_above_hull_meV_per_atom": 139, "magnetic_order": "none"}, "notes_on_the_results": {"notes": ["At Ni, Sn1, Sn2 and Sn3, a coarser mesh of k-points may change the gradient by up to a quarter, or by 0.04 × 10²¹ V/m² where it is small.", "Where the asymmetry is near 1, Vzz's sign and axis say little."]}, "run_times": {"this_property": ["Our DFT code, r²SCAN single point with electric field gradients, 2 runs (11 atoms): 19 s (400 k-points) and 26 s (780 k-points) on 16 vCPUs."]}}